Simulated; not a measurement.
{"formula": "Ca5(PO4)3F", "space_group": "P6_3/m", "property": "relaxed structure and ground state", "method": {"name": "r²SCAN", "program": "dft", "in_general": "The crystal is relaxed with density functional theory in a plane-wave PAW code, using r²SCAN, a meta-GGA functional, with spin. DFT starts from a learned potential's guess (PET-MAD or PET-OMat) where that lies near the starting structure, and from the starting structure too where the guess goes far. A few collinear magnetic orders are tried wherever a moment survives, and the relaxation keeps the starting symmetry unless such an order lowers it. All this is at 0 K, for perfectly ordered crystals, without zero-point energy, spin–orbit coupling, a Hubbard U or long-range dispersion forces."}, "structure": {"cell": {"a": 9.365, "c": 6.869}, "sites": [["Ca", "4f", "1/3", "2/3", 0.0009], ["Ca", "6h", 0.0053, 0.2478, 0.25], ["P", "6h", 0.3986, 0.3686, 0.25], ["O", "6h", 0.1576, 0.6727, 0.25], ["O", "6h", 0.5333, 0.1225, 0.25], ["O", "12i", 0.0856, 0.3415, 0.5696], ["F", "2a", 0, 0, 0.25]], "relaxed_in": "r²SCAN", "starting_structure": "a measured one from the Crystallography Open Database", "before_relaxation": {"space_group": "P6_3/m", "cell": {"a": 9.372, "c": 6.883}, "sites": [["Ca", "4f", "1/3", "2/3", 0.0011], ["Ca", "6h", 0.0071, 0.249, 0.25], ["P", "6h", 0.3984, 0.369, 0.25], ["O", "6h", 0.1575, 0.6731, 0.25], ["O", "6h", 0.5335, 0.1211, 0.25], ["O", "12i", 0.084, 0.3411, 0.5708], ["F", "2a", 0, 0, 0.25]]}}, "values": {"volume_Å3_per_atom": 12.42, "density_g_per_cm3": 3.21, "formation_energy_eV_per_atom": -3.257, "cohesive_energy_eV_per_atom": 5.9, "band_gap_eV": 6.41, "least_direct_gap_eV": 6.45, "magnetic_order": "none"}, "measured": ["Measured at an unlisted temperature: a = 9.372 Å and c = 6.883 Å (source paper unknown; COD 2104755). The relaxed volume is 0.3% smaller. In the measured cell, the relaxed fractional coordinates put every atom within 0.02 Å of its measured place."], "notes_on_the_results": {"notes": ["Relaxed Ca₅(PO₄)₃F: space group P6_3/m, 42 atoms in the primitive cell, 12.42 Å³ per atom, 3.21 g/cm³", "Neighbours: Ca1 has 9 O (3 at 2.39, 3 at 2.44 and 3 at 2.80 Å). Ca2 has 1 F at 2.30 Å and 6 O at 2.34 to 2.71 Å [distorted CaFO₆ pentagonal bipyramid]. P has 4 O (3 at 1.54 and 1 at 1.55 Å). O1 and O3 have 1 P at 1.54 Å and 3 Ca (2 at 2.34 to 2.47 and 1 at 2.71 to 2.80 Å). O2 has 1 P at 1.55 Å and 3 Ca (1 at 2.36 and 2 at 2.44 Å). F has 3 Ca at 2.30 Å. The shortest Ca–Ca distance is 3.42 Å.", "Formation energy: −3.257 eV per atom, from fcc Ca (space group Fm-3m), black P (space group Cmce; measured enthalpies start from red P or else from white P, which lies higher), O₂ molecules and F₂ molecules.", "Magnetism: no moments survive from a start with parallel spins.", "Band gap (r²SCAN): 6.41 eV, indirect, from a point near k = (0.16, 0.16, 0) to Γ. At their nearest, the two edges' k-points lie 0.21 Å⁻¹ apart. The least direct gap is 6.45 eV, at Γ. Here k is in the reciprocal axes of the conventional cell."]}, "run_times": {"this_calculation": ["The learned potential PET-MAD, first guess at the structure, which DFT may not use (42 atoms): 18 s on 4 vCPUs (Intel Xeon).", "r²SCAN single point, 2 runs (42 atoms): 11 s (36 k-points, spin-polarised) and 11 s (96 k-points) on 16 vCPUs (AMD EPYC).", "r²SCAN relaxation (42 atoms, 36 k-points, 5 steps): 12 s on 16 vCPUs (AMD EPYC).", "r²SCAN single point with band energies, 2 runs (42 atoms, 36 k-points): 14 s (bands at 17 k-points) and 21 s (bands at 49 k-points) on 16 vCPUs (AMD EPYC).", "Together these used 20 vCPU-minutes."]}}